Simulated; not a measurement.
{"formula": "PdRhO3", "space_group": "Cmmm", "property": "band gap", "method": {"name": "HSE06, without phonons or spin–orbit coupling", "program": "The DFT code, with its own PAW data", "known_error": "We have no test on such magnets, and in our tests on 44 magnetic insulators of 3d metals HSE06 missed the measured gap by 0.7 eV on average."}, "notes": ["In our tests on eight semiconductors of Ru or Ir, HSE06's gaps were 0.3 eV wider than measured on average, and r²SCAN's were the nearer in six.", "An atomic sphere holds only a third to three quarters of a 4d or 5d ion's spin.", "The remaining notes are on the crystal's structure and ground state.", "Without a U, r²SCAN can turn an insulating oxide or halide with moments into a metal.", "r²SCAN can give a metal moments that are too large, or that the real one lacks, and can choose the wrong order."], "caution": "Some of these results are doubtful; see the notes after them.", "structure": {"cell": {"a": 7.304, "b": 9.996, "c": 3.066}, "sites": [["Pd", "2a", 0, 0, 0], ["Pd", "2b", 0.5, 0, 0], ["Rh", "4f", 0.25, 0.25, 0.5], ["O", "4j", 0, 0.1441, 0.5], ["O", "8p", 0.1883, 0.3642, 0]], "relaxed_in": "r²SCAN", "starting_structure": "a calculated one from the Alexandria database"}, "values": {"band_gap_eV": 0.16, "gap_type": null, "least_direct_gap_eV": null, "sizes_of_the_largest_moments_within_atomic_spheres_μB": {"O": 0.31, "Rh": 0.31}}, "ground_state": {"method": "r²SCAN", "program": "dft", "energy_above_hull_meV_per_atom": 82, "band_gap_eV": 0.0, "magnetic_order": "antiferromagnetic"}, "notes_on_the_results": {"notes": ["The band edges were sought over the whole zone, but the least direct gap wasn't.", "HSE06's state is the lowest that the DFT code found in a search among other orbitals, spin states and valences, in the ground state's cell and magnetic order.", "It lies 0.6 meV per atom below the state that HSE06 reaches without a search, which has no gap.", "So the result hangs on a very small difference in energy.", "Atoms of O whose moments are alike in size in r²SCAN, at about 0.15 μB, have from 0.13 to 0.31 μB in it.", "Its electrons have less symmetry than the structure, which wasn't relaxed in that state.", "A distortion would probably widen the gap.", "The search can miss a lower state, and doesn't try orders of the charges or orbitals that need a larger cell.", "The gap is from a k-mesh of 150 points, and is 5% narrower on one of 364.", "HSE06 can hold up moments and open a false gap in a compound of a 4d or 5d metal that is really a metal, as many ruthenates and molybdates are."]}, "run_times": {"this_property": ["HSE06 single point (10 atoms, 150 k-points, spin-polarised): 48 s on 16 vCPUs (Intel Xeon).", "HSE06 search for a lower state of the electrons (10 atoms, 150 k-points, spin-polarised): 11 min on 16 vCPUs (Intel Xeon).", "HSE06 single point with a search for the band edges (10 atoms, 150 k-points, spin-polarised): 75 s on 16 vCPUs (Intel Xeon).", "HSE06 single point with a search for the band edges, on a denser k-mesh (10 atoms, 364 k-points, spin-polarised): 3.7 min on 16 vCPUs (Intel Xeon).", "Together these used 4.4 vCPU-hours."]}}